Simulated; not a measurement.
{"formula": "Ba2Hf3O8", "space_group": "C2/m", "property": "phonon spectrum", "method": {"name": "harmonic phonons by finite displacements in r²SCAN", "program": "The DFT code for the forces and phonopy 4.13 for the interpolation, with our own scripts for the force constants and sums", "known_error": "In our tests of r²SCAN on insulators without moments, the highest optical frequency at Γ, without any longitudinal shift, was typically 1.3% from the measured one (91 crystals) and the entropy at 298 K 1.2% (62), with nine in ten within about 6 and 4%, but one soft polar mode was 30% too low."}, "notes": ["The force constants are from frozen waves at 6 distinct wavevectors, on a superlattice that is at least 11 Å across.", "The LO–TO splitting is from Born charges and ε∞ found by perturbation theory with r²SCAN.", "The sums over the modes are given whether or not the crystal survives to each temperature, and leave out anharmonicity and thermal expansion.", "An instability between the calculated wavevectors could be missed, as could a weak one to a uniform strain.", "The Debye temperature is that of a Debye spectrum with the same mean frequency, and can lie far from the usual one, which rests on the sound waves.", "The dispersion's lines are in the reciprocal axes of the conventional cell, and run from Γ up to the wave that doubles the primitive cell. A point with * is interpolated, which is least sure for the lowest branches, and can make a real mode imaginary. At ζ = 0 the longitudinal modes have their shift for that direction.", "Wavevectors q are in the reciprocal axes of the conventional cell.", "The values leave out spin–orbit coupling.", "The remaining notes are on the crystal's structure and ground state.", "The gap in r²SCAN is typically 20 to 30% too narrow, by our tests."], "structure": {"cell": {"a": 12.556, "b": 6.561, "c": 5.521, "beta": 110.33}, "sites": [["Ba", "4i", 0.2811, 0, 0.8343], ["Hf", "2a", 0, 0, 0], ["Hf", "4h", 0, 0.2616, 0.5], ["O", "4i", 0.0907, 0, 0.402], ["O", "4i", 0.3995, 0, 0.5268], ["O", "8j", 0.0947, 0.2153, 0.8855]], "relaxed_in": "r²SCAN", "starting_structure": "a calculated one from the Alexandria database"}, "values": {"has_imaginary_modes": false, "highest_frequency_cm-1": 670, "optical_frequencies_at_gamma_cm-1": [84, 92, 97, 105, 106, 111, 117, 134, 142, 163, 205, 216, 224, 240, 255, 267, 271, 297, 315, 335, 347, 400, 419, 427, 445, 453, 455, 472, 489, 492, 513, 544, 556, 624, 639, 665], "frequencies_at_zone_boundary_cm-1": {"q = (1, 0, 0)": [43, 48, 77, 84, 87, 94, 101, 109, 111, 116, 149, 150, 153, 192, 216, 220, 242, 259, 262, 275, 290, 322, 326, 369, 404, 425, 432, 446, 454, 460, 472, 509, 514, 529, 555, 617, 626, 645, 665], "q = (1/2, 1/2, 1/2)": [46, 71, 73, 84, 88, 91, 104, 107, 108, 136, 140, 167, 179, 180, 204, 225, 227, 263, 275, 281, 319, 333, 352, 353, 390, 411, 423, 441, 467, 468, 496, 506, 516, 530, 554, 578, 637, 651, 667], "q = (1/2, 1/2, 0)": [52, 58, 64, 87, 89, 96, 108, 110, 116, 125, 144, 149, 150, 191, 205, 222, 228, 257, 292, 297, 307, 321, 345, 393, 399, 430, 436, 440, 459, 476, 485, 512, 516, 534, 562, 576, 631, 644, 665], "q = (1, 0, 1/2)": [59, 60, 68, 78, 88, 89, 94, 106, 112, 118, 128, 159, 166, 193, 205, 217, 231, 255, 257, 298, 306, 327, 333, 363, 404, 423, 449, 450, 454, 468, 477, 487, 508, 533, 556, 587, 635, 655, 669], "q = (0, 0, 1/2)": [69, 72, 75, 78, 82, 97, 98, 111, 116, 120, 122, 155, 168, 183, 223, 223, 227, 253, 253, 290, 307, 326, 333, 361, 401, 414, 452, 455, 475, 478, 480, 508, 517, 519, 555, 578, 633, 650, 667]}, "dispersion_cm-1": {"(ζ, 0, 0)": {"ζ = 0": [0, 0, 0, 84, 92, 98, 105, 106, 111, 117, 142, 163, 177, 205, 216, 224, 240, 255, 271, 272, 299, 315, 335, 347, 400, 427, 445, 453, 454, 459, 472, 492, 513, 542, 544, 623, 624, 639, 665], "ζ = 1/2*": [19, 32, 61, 88, 91, 93, 95, 110, 113, 114, 142, 160, 168, 197, 216, 222, 241, 258, 266, 272, 294, 318, 331, 359, 399, 425, 445, 446, 454, 459, 472, 500, 513, 536, 550, 619, 625, 643, 665], "ζ = 1": [43, 48, 77, 84, 87, 94, 101, 109, 111, 116, 149, 150, 153, 192, 216, 220, 242, 259, 262, 275, 290, 322, 326, 369, 404, 425, 432, 446, 454, 460, 472, 509, 514, 529, 555, 617, 626, 645, 665]}, "(0, ζ, 0)": {"ζ = 0": [0, 0, 0, 84, 92, 97, 105, 106, 111, 117, 134, 157, 163, 205, 216, 224, 240, 259, 267, 297, 315, 335, 347, 400, 401, 419, 427, 453, 455, 470, 489, 492, 513, 544, 556, 589, 639, 643, 665], "ζ = 1/2*": [52, 56, 70, 84, 86, 96, 102, 113, 115, 136, 138, 144, 156, 191, 205, 222, 228, 258, 292, 295, 309, 327, 337, 399, 405, 426, 433, 442, 458, 479, 487, 490, 528, 534, 567, 572, 631, 645, 665], "ζ = 1": [43, 48, 77, 84, 87, 94, 101, 109, 111, 116, 149, 150, 153, 192, 216, 220, 242, 259, 262, 275, 290, 322, 326, 369, 404, 425, 432, 446, 454, 460, 472, 509, 514, 529, 555, 617, 626, 645, 665]}, "(0, 0, ζ)": {"ζ = 0": [0, 0, 0, 84, 92, 97, 106, 106, 111, 117, 135, 142, 163, 205, 224, 226, 240, 255, 271, 292, 305, 335, 347, 350, 400, 427, 445, 453, 454, 472, 489, 492, 513, 544, 556, 624, 627, 639, 665], "ζ = 1/4*": [39, 42, 73, 85, 87, 96, 102, 105, 107, 119, 134, 134, 170, 201, 212, 224, 249, 250, 254, 294, 305, 339, 340, 355, 403, 405, 451, 456, 460, 474, 485, 499, 510, 533, 557, 600, 630, 651, 669], "ζ = 1/2": [69, 72, 75, 78, 82, 97, 98, 111, 116, 120, 122, 155, 168, 183, 223, 223, 227, 253, 253, 290, 307, 326, 333, 361, 401, 414, 452, 455, 475, 478, 480, 508, 517, 519, 555, 578, 633, 650, 667]}}, "density_of_states": {"bin_width_cm-1": 40, "percent_of_modes": [1, 7, 16, 7, 5, 7, 5, 6, 6, 3, 6, 9, 7, 5, 2, 3, 5]}, "mean_frequency_cm-1": 311, "mean_frequency_by_element_cm-1": {"Ba": 108, "Hf": 157, "O": 419}, "debye_temperature_of_the_mean_frequency_K": 596, "widest_gap_cm-1": 10, "branch_groups": [{"branches": 38, "range_cm-1": [0, 655], "kinetic_energy_percent": {"O": 61, "Hf": 24, "Ba": 16}}, {"branches": 1, "range_cm-1": [665, 670], "kinetic_energy_percent": {"O": 99}}], "zero_point_energy_meV_per_atom": 57.8, "vibrational_free_energy_meV_per_atom": {"50 K": 57, "100 K": 55, "200 K": 43, "298 K": 22, "600 K": -78, "1000 K": -267}, "vibrational_entropy_J_per_K_mol_atoms": {"50 K": 2.4, "100 K": 7.2, "200 K": 16.2, "298 K": 23.5, "600 K": 39.0, "1000 K": 51.2}, "isochoric_heat_capacity_J_per_K_mol_atoms": {"50 K": 4.6, "100 K": 9.6, "200 K": 16.5, "298 K": 20.1, "600 K": 23.5, "1000 K": 24.4}, "isochoric_specific_heat_at_298_K_J_per_g_K": 0.278, "mean_on_site_force_constant_N_per_m": {"Ba": 113, "Hf": 373, "O": 186}, "rms_displacement_along_one_axis_at_298_K_Å": {"Ba": 0.086, "Hf": 0.071, "O": 0.088}, "rms_displacement_along_one_axis_at_0_K_Å": {"Ba": 0.036, "Hf": 0.029, "O": 0.056}, "rms_displacement_by_axis_at_298_K_Å": {"Ba": {"a": 0.08, "b": 0.087, "c": 0.091}, "Hf": {"a": 0.077, "b": 0.069, "c": 0.065}, "O": {"a": 0.09, "b": 0.087, "c": 0.086}}}, "ground_state": {"method": "r²SCAN", "program": "dft", "energy_above_hull_meV_per_atom": 104, "magnetic_order": "none"}, "notes_on_the_results": {"notes": ["The optical frequencies at Γ are without the shift of the longitudinal modes, which takes none above the highest.", "The zone's boundary is listed only where a wave doubles the cell. The softest mode there has 80% of its kinetic energy on Hf and 15% on O, and moves the atoms mostly along b."]}, "run_times": {"this_property": ["r²SCAN single point, 106 runs: from 16 s (13 atoms, 48 k-points) to 60 s (26 atoms, 24 k-points) on 4 vCPUs (AMD EPYC), summing to 71 min.", "r²SCAN DFPT permittivity and Born charges with their ground state (13 atoms, 48 k-points, further k-points of its own for the field's response): 50 s on 4 vCPUs (Intel Xeon Platinum 8488C).", "phonopy, phonon spectrum and thermal properties from given force constants (13 atoms): 5 s on 4 vCPUs (AMD EPYC).", "phonopy, phonon density of states from given force constants (13 atoms): 3 s on 4 vCPUs (AMD EPYC).", "phonopy, phonon dispersion from given force constants (13 atoms): 2 s on 4 vCPUs (AMD EPYC).", "Together these used 4.8 vCPU-hours."]}}